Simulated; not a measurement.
{"formula": "Mn2F7", "space_group": "C2/c", "property": "orbital make-up of the electronic states", "method": {"name": "r²SCAN+U+rVV10 (U = 1.7 eV on Mn), with Löwdin's projections of the states", "program": "our DFT code", "known_error": "In our tests on eleven compounds of Cr to Ni, VASP's U, which acts on other orbitals than our DFT code's, gave the d states 1 to 9 points more of the valence edge, in one made the lowest empty state another band's, and moved the d states' centre up by up to 0.4 eV and the anion's p down by up to 0.6 in the five where those were compared, while another choice of orbitals often changes a share by 10 to 60% of itself."}, "notes": ["Our DFT code projects the states on free atoms' orbitals, made orthogonal by Löwdin's method, and our own script averages over energy, so counts and shares are approximate.", "A shell's centre is the mean energy of the middle 80% of its filled states, over all its element's atoms, and its marks are the means around their 10% and 90% points. Its count includes its share of the bonds, so a formally empty shell has one too.", "What a shell has below the lowest energy that is counted, as in the 2s bands of N, O and F, is left out, so its count can be short.", "Energies are from the valence-band top, and states are counted down to −12 eV. A shell may have gaps between its marks, so its centre is a mean and needn't be a level. Weight in a distant band can pull a mark far out, and the centre too.", "The U lowers the filled states of the shell that it acts on and raises the empty ones, so these figures depend on its size.", "The shares of the highest filled and the lowest empty state are means over any states that are degenerate with them. Those within 0.3 eV can differ, since a flatter band nearby can outweigh that state.", "The rest of the states lies in shells that aren't named, such as most elements' outer s, or in no orbital, as between the atoms. Most metals' empty p shells aren't projected on, so their neighbours' counts and shares take in part of that weight.", "The remaining notes are on the crystal's structure and ground state.", "In our tests on five chlorides and bromides, the gap in r²SCAN with a U was up to 1.5 eV too narrow. We have tested no fluoride, whose gap may be several eV too narrow.", "r²SCAN+U+rVV10 can choose the wrong magnetic order, or give one to a crystal that really has none."], "caution": "The crystal's structure or ground state is in some doubt; see the notes after the results.", "structure": {"cell": {"a": 5.066, "b": 9.353, "c": 9.627, "beta": 100.88}, "sites": [["Mn", "8f", 0.2188, 0.0302, 0.4214], ["F", "4e", 0, 0.9671, 0.25], ["F", "8f", 0.0233, 0.4247, 0.4011], ["F", "8f", 0.0836, 0.1195, 0.0221], ["F", "8f", 0.1891, 0.3201, 0.6613]], "relaxed_in": "r²SCAN+U+rVV10 (U = 1.7 eV on Mn)", "starting_structure": "a calculated one from the Materials Project"}, "values": {"filled_shells": {"Mn 3d": {"electrons_per_atom": 4.7, "centre_eV": -4.58, "lower_mark_eV": -6.7, "upper_mark_eV": -1.4}, "F 2p": {"electrons_per_atom": 5.5, "centre_eV": -4.14, "lower_mark_eV": -6.4, "upper_mark_eV": -2.2}}, "shares_within_0.3_eV_of_the_valence_band_top_percent": {"Mn 3d": 59, "F 2p": 37, "the rest": 4}, "shares_within_0.3_eV_of_the_conduction_band_bottom_percent": {"Mn 3d": 58, "F 2p": 39, "the rest": 3}, "shares_of_the_highest_filled_state_percent": {"Mn 3d": 58, "F 2p": 38, "the rest": 3}, "shares_of_the_lowest_empty_state_percent": {"Mn 3d": 59, "F 2p": 38, "the rest": 3}}, "ground_state": {"method": "r²SCAN+U+rVV10", "program": "our DFT code", "energy_above_hull_meV_per_atom": 75, "magnetic_order": "antiferromagnetic", "kind_of_order_is_decided_in_this_method": false}, "notes_on_the_results": {"notes": ["The remaining notes are on the crystal's structure and ground state.", "Another structure of this formula, one from the Materials Project in space group P2_1, lies 50 meV per atom below the crystal.", "The magnetic order is undecided, since the lowest states are too close to rank with confidence.", "The gap depends on the order: in r²SCAN+U+rVV10 and on the same k-points, another state, with a net moment of 7.0 μB per formula unit, has a gap that is 0.06 eV narrower.", "The electrons with a U may settle in several states, and this is the lowest that a search found in this cell."]}, "run_times": {"this_property": ["Our DFT code, r²SCAN+U+rVV10 single point with density of states (36 atoms, 72 k-points, 462-point k-mesh for the density of states, spin-polarised): 5.1 min on 16 vCPUs (AMD EPYC)."]}}